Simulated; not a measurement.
{"formula": "Pd3Pt4", "space_group": "Immm", "property": "band gap", "method": {"name": "HSE06, without phonons or spin–orbit coupling", "program": "our DFT code", "known_error": "In our tests HSE06 closed several narrow gaps, of up to 0.3 eV, and an optical one of 0.75 eV. A zero can also be false where the real crystal has a lower symmetry."}, "caution": "The crystal's structure or ground state is in some doubt; see the notes after the results.", "values": {"band_gap_eV": 0.0}, "structure": {"cell": {"a": 2.77, "b": 3.942, "c": 19.417}, "sites": [["Pd", "2a", 0, 0, 0], ["Pd", "4i", 0, 0, 0.2859], ["Pt", "4i", 0, 0, 0.143], ["Pt", "4i", 0, 0, 0.428]], "relaxed_in": "r²SCAN", "starting_structure": "a calculated one from the Alexandria database"}, "ground_state": {"method": "r²SCAN", "program": "our DFT code", "energy_above_hull_meV_per_atom": 14, "band_gap_eV": 0.0, "band_gap_with_spin_orbit_eV": 0.0, "magnetic_order": "ferromagnetic", "kind_of_order_is_decided_in_this_method": false}, "repeats": [{"of": "relaxation and ground state", "report": ["VASP relaxed Pd₃Pt₄ again in r²SCAN, from our DFT code's structure but with its own starting spins, with VASP's own PAW files and energies of the elements. Our DFT code's values are in brackets.", "It has space group Immm, with a = 2.773 Å (2.770 Å), b = 3.939 Å (3.942 Å), c = 19.409 Å (19.417 Å), and no atom shifted by more than 0.001 Å within the cell.", "Formation energy: −0.026 eV per atom (−0.024).", "Volume: 15.15 Å³ per atom (15.14).", "Gap in HSE06: 0.00 eV (0.00).", "Gap in r²SCAN: 0.00 eV (0.00).", "Net moment: 2.92 μB per formula unit (2.66).", "Largest site moment: 0.49 μB (0.44).", "Magnetism: undecided, since the lowest states are too close to rank with confidence. The results here are for one of them, which is ferromagnetic, with a net moment of 2.92 μB per formula unit (μ₀M = 0.321 T). The moments within atomic spheres, whose radii are about 0.4 of each atom's shortest bond and so grow with it, are Pd1 0.38, Pd2 0.38, Pt1 0.49, Pt2 0.47 μB. DFT often gives a metal weak moments that the real one lacks, so these may not be real.", "This is the lowest state found from 51 collinear starts. On the structure relaxed from parallel spins, rougher runs with fewer k-points give the states these energies in meV per Pd or Pt atom, by the share of Pt1–Pt1 pairs that are opposed: parallel, 0; all at 4.81 Å (0.2 μB on only 1/3 of the Pd and 0.2 μB on Pt), +4.0; all at 4.81 Å (0.2 μB on only 1/3 of the Pd and 0.2 μB on only half of the Pt), +4.0; no moments, +4.4."], "run_times": {"this_calculation": ["The learned potential PET-OMat, finite-difference Hessian to precondition DFT's relaxation, 4 runs (7 atoms): 9 to 17 s each on 4 vCPUs (Intel Xeon), summing to 49 s.", "Our DFT code, HSE06 single point with band energies (7 atoms, 25 k-points, bands at 3 k-points, spin-polarised): 24 s on 16 vCPUs (Intel Xeon)."]}}], "notes_on_the_results": {"notes": ["Neither spin has a gap at the Fermi level in HSE06.", "The remaining notes are on the crystal's structure and ground state.", "The magnetic order is undecided, since the lowest states are too close to rank with confidence. DFT often gives a metal weak moments that the real one lacks, so this one's may not be real.", "The moments vanish in a run with spin–orbit coupling, so the magnetic order that is given may exist only without it."]}, "run_times": {"this_property": ["Our DFT code, HSE06 single point with band energies (7 atoms, 200 k-points, bands at 10 k-points, spin-polarised): 75 s on 16 vCPUs (Intel Xeon).", "Our DFT code, HSE06 single point (7 atoms, 200 k-points, spin-polarised): 81 s on 16 vCPUs (Intel Xeon).", "Together these used 42 vCPU-minutes."]}}